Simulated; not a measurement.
{"formula": "CdSnP2", "space_group": "I-42d", "property": "permittivity and refractive index", "units": {}, "notes": ["The starting structure is a calculated one from the Materials Project, with 8 atoms in the primitive cell.", "A method without structure_from relaxed the crystal itself. Its time sums all of its runs on this crystal, with any search of magnetic orders. A method with structure_from starts from that ground state, whose runs its time leaves out, and so does one with relaxed_again_from, which then relaxes the crystal by its own method. Runs on elements and free atoms, which many crystals share, are mostly left out too. Machines differ, so like runs' times can differ severalfold. K-points are counted before symmetry."], "notes_on_several_methods": [{"methods": ["HSE06, on the structure from HSE06", "HSE06+D3", "HSEsol", "PBE0", "r²SCAN0", "r²SCANh"], "note": "The force constants come from a coarser k-mesh than usual, and are corrected by the change that r²SCAN shows between the two."}], "caution": "Some of these results are doubtful; see the notes after them.", "calculated": {"the local density approximation": [{"method": "LDA", "program": "dft", "structure_from": "LDA", "calculation": "the dielectric response", "qualified_as": {"refractive index": "of the electrons alone, at long wavelengths", "birefringence": "of the electrons alone, at long wavelengths; in size"}, "caution": "Some of these results are doubtful; see the notes after them.", "values": {"static permittivity": 15.9, "electronic permittivity": 13.5, "refractive index": 3.67, "birefringence": 0.0811}, "details": {"static permittivity": "a mean over directions, with 15.7 along a and 16.3 along c of the calculated I-42d cell", "electronic permittivity": "a mean over directions, with 13.3 along a and 13.9 along c of the calculated I-42d cell", "refractive index": "a mean over directions, with 3.65 along a and 3.73 along c of the calculated I-42d cell"}, "vCPU_hours": 24, "longest_run": "LDA DFPT permittivity and Born charges with their ground state (8 atoms, 800 k-points, 12,960-point non-uniform k-mesh for the field's response in a reduced basis): 35 min on 32 vCPUs (AMD EPYC)", "notes_on_the_results": {"notes": ["In LDA, whose gaps are usually too narrow, the least direct gap is only 0.35 eV, so the index and the figures that follow from it may be too large."]}}], "GGAs": [{"method": "PBEsol", "program": "dft", "structure_from": "PBEsol", "calculation": "the dielectric response", "qualified_as": {"refractive index": "of the electrons alone, at long wavelengths", "birefringence": "of the electrons alone, at long wavelengths; in size"}, "caution": "Some of these results are doubtful; see the notes after them.", "values": {"static permittivity": 15.9, "electronic permittivity": 13.3, "refractive index": 3.64, "birefringence": 0.0864}, "details": {"static permittivity": "a mean over directions, with 15.7 along a and 16.3 along c of the calculated I-42d cell", "electronic permittivity": "a mean over directions, with 13.1 along a and 13.7 along c of the calculated I-42d cell", "refractive index": "a mean over directions, with 3.61 along a and 3.7 along c of the calculated I-42d cell"}, "vCPU_hours": 17, "longest_run": "PBEsol DFPT permittivity and Born charges with their ground state (8 atoms, 800 k-points, 10,800-point non-uniform k-mesh for the field's response in a reduced basis): 23 min on 32 vCPUs (AMD EPYC)", "notes_on_the_results": {"notes": ["In PBEsol, whose gaps are usually too narrow, the least direct gap is only 0.36 eV, so the index and the figures that follow from it may be too large."]}}, {"method": "PBEsol", "program": "dft", "structure_from": "r²SCAN+rVV10", "calculation": "the electrons' response", "qualified_as": {"electronic permittivity": "on the structure from r²SCAN+rVV10", "refractive index": "on the structure from r²SCAN+rVV10, of the electrons alone, at long wavelengths", "birefringence": "on the structure from r²SCAN+rVV10, of the electrons alone, at long wavelengths; in size"}, "values": {"electronic permittivity": 13.2, "refractive index": 3.63, "birefringence": 0.0876}, "details": {"electronic permittivity": "a mean over directions, with 13 along a and 13.6 along c of the calculated I-42d cell", "refractive index": "a mean over directions, with 3.6 along a and 3.69 along c of the calculated I-42d cell"}, "vCPU_hours": 1.8, "longest_run": "PBEsol DFPT permittivity and Born charges with their ground state (8 atoms, 432 k-points, 2,464-point non-uniform k-mesh for the field's response in a reduced basis): 6.4 min on 16 vCPUs (AMD EPYC)"}], "GGAs with dispersion forces": [{"method": "PBE+D3", "program": "dft", "structure_from": "PBE+D3", "calculation": "the dielectric response", "qualified_as": {"refractive index": "of the electrons alone, at long wavelengths", "birefringence": "of the electrons alone, at long wavelengths; in size"}, "caution": "Some of these results are doubtful; see the notes after them.", "values": {"static permittivity": 15.3, "electronic permittivity": 12.7, "refractive index": 3.56, "birefringence": 0.0769}, "details": {"static permittivity": "a mean over directions, with 15.1 along a and 15.7 along c of the calculated I-42d cell", "electronic permittivity": "a mean over directions, with 12.5 along a and 13 along c of the calculated I-42d cell", "refractive index": "a mean over directions, with 3.53 along a and 3.61 along c of the calculated I-42d cell"}, "vCPU_hours": 30, "longest_run": "PBE+D3 DFPT permittivity and Born charges with their ground state (8 atoms, 800 k-points, 11,424-point non-uniform k-mesh for the field's response in a reduced basis): 42 min on 32 vCPUs (Intel Xeon)", "notes_on_the_results": {"notes": ["In PBE+D3, whose gaps are usually too narrow, the least direct gap is only 0.42 eV, so the index and the figures that follow from it may be too large."]}}, {"method": "revPBE+D3", "program": "dft", "structure_from": "revPBE+D3", "calculation": "the dielectric response", "qualified_as": {"refractive index": "of the electrons alone, at long wavelengths", "birefringence": "of the electrons alone, at long wavelengths; in size"}, "caution": "Some of these results are doubtful; see the notes after them.", "values": {"static permittivity": 14.4, "electronic permittivity": 11.9, "refractive index": 3.45, "birefringence": 0.058}, "details": {"static permittivity": "a mean over directions, with 14.3 along a and 14.7 along c of the calculated I-42d cell", "electronic permittivity": "a mean over directions, with 11.7 along a and 12.1 along c of the calculated I-42d cell", "refractive index": "a mean over directions, with 3.43 along a and 3.48 along c of the calculated I-42d cell"}, "vCPU_hours": 10, "longest_run": "revPBE+D3 DFPT Γ-point phonons, permittivity and Born charges with their ground state (8 atoms, 200 k-points, 5,280-point non-uniform k-mesh for the field's response in a reduced basis): 20 min on 32 vCPUs (Intel Xeon)", "notes_on_the_results": {"notes": ["In revPBE+D3, whose gaps are usually too narrow, the least direct gap is only 0.57 eV, so the index and the figures that follow from it may be too large."]}}], "meta-GGAs": [{"method": "r²SCAN", "program": "dft", "structure_from": "r²SCAN+rVV10", "calculation": "the dielectric response", "qualified_as": {"refractive index": "of the electrons alone, at long wavelengths", "birefringence": "of the electrons alone, at long wavelengths; in size"}, "caution": "Some of these results are doubtful; see the notes after them.", "values": {"electronic permittivity": 10.6, "refractive index": 3.26, "birefringence": 0.0451}, "details": {"electronic permittivity": "a mean over directions, with 10.5 along a and 10.8 along c of the calculated I-42d cell", "refractive index": "a mean over directions, with 3.24 along a and 3.29 along c of the calculated I-42d cell"}, "vCPU_hours": 4.2, "longest_run": "r²SCAN DFPT permittivity and Born charges with their ground state (8 atoms, 432 k-points, 1,512-point non-uniform k-mesh for the field's response in a reduced basis): 11 min on 16 vCPUs (Intel Xeon)", "time_is_shared_with": ["r²SCAN+rVV10"], "notes_on_the_results": {"notes": ["In r²SCAN, whose gaps are usually too narrow, the least direct gap is only 0.81 eV, so the index and the figures that follow from it may be too large."]}}, {"method": "r²SCAN", "program": "dft", "structure_from": "r²SCAN", "calculation": "the dielectric response", "qualified_as": {"refractive index": "of the electrons alone, at long wavelengths", "birefringence": "of the electrons alone, at long wavelengths; in size"}, "caution": "Some of these results are doubtful; see the notes after them.", "values": {"static permittivity": 13.5, "electronic permittivity": 10.7, "refractive index": 3.28, "birefringence": 0.0502}, "details": {"static permittivity": "a mean over directions, with 13.4 along a and 13.7 along c of the calculated I-42d cell", "electronic permittivity": "a mean over directions, with 10.6 along a and 11 along c of the calculated I-42d cell", "refractive index": "a mean over directions, with 3.26 along a and 3.31 along c of the calculated I-42d cell"}, "vCPU_hours": 3.9, "longest_run": "r²SCAN DFPT Γ-point phonons, permittivity and Born charges with their ground state (8 atoms, 200 k-points, 3,600-point non-uniform k-mesh for the field's response in a reduced basis): 15 min on 16 vCPUs (AMD EPYC)", "notes_on_the_results": {"notes": ["In r²SCAN, whose gaps are usually too narrow, the least direct gap is only 0.78 eV, so the index and the figures that follow from it may be too large."]}}, {"method": "r²SCAN", "program": "dft", "structure_from": "r²SCAN+D4", "calculation": "the dielectric response", "qualified_as": {"refractive index": "of the electrons alone, at long wavelengths", "birefringence": "of the electrons alone, at long wavelengths; in size"}, "caution": "Some of these results are doubtful; see the notes after them.", "values": {"electronic permittivity": 10.6, "refractive index": 3.26, "birefringence": 0.0452}, "details": {"electronic permittivity": "a mean over directions, with 10.5 along a and 10.8 along c of the calculated I-42d cell", "refractive index": "a mean over directions, with 3.24 along a and 3.29 along c of the calculated I-42d cell"}, "vCPU_hours": 2.8, "longest_run": "r²SCAN DFPT permittivity and Born charges with their ground state (8 atoms, 432 k-points, 1,512-point non-uniform k-mesh for the field's response in a reduced basis): 7.7 min on 16 vCPUs (AMD EPYC)", "time_is_shared_with": ["r²SCAN+D4"], "notes_on_the_results": {"notes": ["In r²SCAN, whose gaps are usually too narrow, the least direct gap is only 0.84 eV, so the index and the figures that follow from it may be too large."]}}, {"method": "r²SCAN with spin–orbit coupling", "program": "dft", "structure_from": "r²SCAN+rVV10", "calculation": "an absorption spectrum with spin–orbit coupling", "qualified_as": {"electronic permittivity": "by independent particles and with the shift to HSE06's gap; a mean over directions", "refractive index": "by independent particles and with the shift to HSE06's gap, at long wavelengths; a mean over directions", "birefringence": "by independent particles and with the shift to HSE06's gap, at long wavelengths; in size"}, "values": {"electronic permittivity": 9.92, "refractive index": 3.15, "birefringence": 0.0167}, "vCPU_hours": 9.4, "longest_run": "r²SCAN+SOC single point with independent-particle optics (8 atoms, 147 k-points, 9,408-point k-mesh for the optics, 76 empty bands): 16 min on 32 vCPUs (Intel Xeon)"}, {"method": "r²SCAN+D3", "program": "dft", "structure_from": "r²SCAN+D3", "calculation": "the dielectric response", "qualified_as": {"refractive index": "of the electrons alone, at long wavelengths", "birefringence": "of the electrons alone, at long wavelengths; in size"}, "caution": "Some of these results are doubtful; see the notes after them.", "values": {"static permittivity": 13.2, "electronic permittivity": 10.6, "refractive index": 3.25, "birefringence": 0.0441}, "details": {"static permittivity": "a mean over directions, with 13.1 along a and 13.4 along c of the calculated I-42d cell", "electronic permittivity": "a mean over directions, with 10.5 along a and 10.8 along c of the calculated I-42d cell", "refractive index": "a mean over directions, with 3.24 along a and 3.28 along c of the calculated I-42d cell"}, "vCPU_hours": 3.5, "longest_run": "r²SCAN+D3 DFPT permittivity and Born charges with their ground state (8 atoms, 432 k-points, 1,512-point non-uniform k-mesh for the field's response in a reduced basis): 8.1 min on 16 vCPUs (AMD EPYC)", "notes_on_the_results": {"notes": ["In r²SCAN+D3, whose gaps are usually too narrow, the least direct gap is only 0.86 eV, so the index and the figures that follow from it may be too large."]}}, {"method": "r²SCAN+D4", "program": "dft", "structure_from": "r²SCAN+D4", "calculation": "the dielectric response", "caution": "Some of these results are doubtful; see the notes after them.", "values": {"static permittivity": 13.3}, "details": {"static permittivity": "a mean over directions, with 13.2 along a and 13.5 along c of the calculated I-42d cell"}, "vCPU_hours": 2.8, "longest_run": "r²SCAN DFPT permittivity and Born charges with their ground state (8 atoms, 432 k-points, 1,512-point non-uniform k-mesh for the field's response in a reduced basis): 7.7 min on 16 vCPUs (AMD EPYC)", "time_is_shared_with": ["r²SCAN"], "notes_on_the_results": {"notes": ["In r²SCAN, whose gaps are usually too narrow, the least direct gap is only 0.84 eV, so the index and the figures that follow from it may be too large."]}}, {"method": "r²SCAN+rVV10", "program": "dft", "structure_from": "r²SCAN+rVV10", "calculation": "the dielectric response", "caution": "Some of these results are doubtful; see the notes after them.", "values": {"static permittivity": 13.3}, "details": {"static permittivity": "a mean over directions, with 13.2 along a and 13.5 along c of the calculated I-42d cell"}, "vCPU_hours": 4.2, "longest_run": "r²SCAN DFPT permittivity and Born charges with their ground state (8 atoms, 432 k-points, 1,512-point non-uniform k-mesh for the field's response in a reduced basis): 11 min on 16 vCPUs (Intel Xeon)", "time_is_shared_with": ["r²SCAN"], "notes_on_the_results": {"notes": ["In r²SCAN, whose gaps are usually too narrow, the least direct gap is only 0.81 eV, so the index and the figures that follow from it may be too large."]}}, {"method": "r²SCAN+rVV10 with independent particles and r²SCAN+rVV10's gap", "program": "dft", "structure_from": "r²SCAN+rVV10", "calculation": "an absorption spectrum", "qualified_as": {"electronic permittivity": "a mean over directions", "refractive index": "at long wavelengths; a mean over directions", "birefringence": "at long wavelengths; in size"}, "values": {"electronic permittivity": 11.0, "refractive index": 3.31, "birefringence": 0.0243}, "vCPU_hours": 0.14, "longest_run": "r²SCAN+rVV10 single point with independent-particle optics (8 atoms, 147 k-points, 38 empty bands): 99 s on 4 vCPUs (AMD EPYC)"}], "hybrid functionals": [{"method": "HSE06", "program": "dft", "structure_from": "HSE06", "calculation": "the dielectric response", "qualified_as": {"refractive index": "of the electrons alone, at long wavelengths", "birefringence": "of the electrons alone, at long wavelengths; in size"}, "caution": "Some of these results are doubtful; see the notes after them.", "values": {"static permittivity": 12.4, "electronic permittivity": 9.76, "refractive index": 3.12, "birefringence": 0.0392}, "details": {"static permittivity": "a mean over directions, with 12.4 along a and 12.5 along c of the calculated I-42d cell", "electronic permittivity": "a mean over directions, with 9.68 along a and 9.92 along c of the calculated I-42d cell", "refractive index": "a mean over directions, with 3.11 along a and 3.15 along c of the calculated I-42d cell"}, "vCPU_hours": 21, "longest_run": "HSE06 DFPT permittivity and Born charges with their ground state (8 atoms, 147 k-points): 19 min on 32 vCPUs (Intel Xeon)"}, {"method": "HSE06", "program": "dft", "structure_from": "r²SCAN+rVV10", "calculation": "the electrons' response", "qualified_as": {"electronic permittivity": "on the structure from r²SCAN+rVV10", "refractive index": "on the structure from r²SCAN+rVV10, of the electrons alone, at long wavelengths", "birefringence": "on the structure from r²SCAN+rVV10, of the electrons alone, at long wavelengths; in size"}, "caution": "Some of these results are doubtful; see the notes after them.", "values": {"electronic permittivity": 9.74, "refractive index": 3.12, "birefringence": 0.0368}, "details": {"electronic permittivity": "a mean over directions, with 9.66 along a and 9.89 along c of the calculated I-42d cell", "refractive index": "a mean over directions, with 3.11 along a and 3.14 along c of the calculated I-42d cell"}, "vCPU_hours": 22, "longest_run": "HSE06 DFPT permittivity and Born charges with their ground state (8 atoms, 147 k-points): 28 min on 32 vCPUs (AMD EPYC)"}, {"method": "HSE06+D3", "program": "dft", "structure_from": "HSE06+D3", "calculation": "the dielectric response", "qualified_as": {"refractive index": "of the electrons alone, at long wavelengths", "birefringence": "of the electrons alone, at long wavelengths; in size"}, "values": {"static permittivity": 11.8, "electronic permittivity": 9.47, "refractive index": 3.08, "birefringence": 0.0281}, "details": {"static permittivity": "a mean over directions, with 11.8 along a and 11.9 along c of the calculated I-42d cell", "electronic permittivity": "a mean over directions, with 9.41 along a and 9.58 along c of the calculated I-42d cell", "refractive index": "a mean over directions, with 3.07 along a and 3.1 along c of the calculated I-42d cell"}, "vCPU_hours": 15, "longest_run": "HSE06 DFPT permittivity and Born charges with their ground state (8 atoms, 75 k-points, 1,440-point non-uniform k-mesh for the field's response in a reduced basis, 2×2×2 k-mesh for the exact exchange in that response): 23 min on 32 vCPUs (AMD EPYC)"}, {"method": "HSEsol", "program": "dft", "structure_from": "HSEsol", "calculation": "the dielectric response", "qualified_as": {"refractive index": "of the electrons alone, at long wavelengths", "birefringence": "of the electrons alone, at long wavelengths; in size"}, "caution": "Some of these results are doubtful; see the notes after them.", "values": {"static permittivity": 12.3, "electronic permittivity": 9.85, "refractive index": 3.14, "birefringence": 0.0334}, "details": {"static permittivity": "a mean over directions, with 12.2 along a and 12.4 along c of the calculated I-42d cell", "electronic permittivity": "a mean over directions, with 9.78 along a and 9.99 along c of the calculated I-42d cell", "refractive index": "a mean over directions, with 3.13 along a and 3.16 along c of the calculated I-42d cell"}, "vCPU_hours": 33, "longest_run": "HSEsol DFPT permittivity and Born charges with their ground state (8 atoms, 147 k-points): 46 min on 32 vCPUs (Intel Xeon)"}, {"method": "PBE0", "program": "dft", "structure_from": "PBE0", "calculation": "the dielectric response", "qualified_as": {"refractive index": "of the electrons alone, at long wavelengths", "birefringence": "of the electrons alone, at long wavelengths; in size"}, "caution": "Some of these results are doubtful; see the notes after them.", "values": {"static permittivity": 12.1, "electronic permittivity": 9.45, "refractive index": 3.07, "birefringence": 0.0353}, "details": {"static permittivity": "a mean over directions, with 12 along a and 12.2 along c of the calculated I-42d cell", "electronic permittivity": "a mean over directions, with 9.38 along a and 9.6 along c of the calculated I-42d cell", "refractive index": "a mean over directions, with 3.06 along a and 3.1 along c of the calculated I-42d cell"}, "vCPU_hours": 21, "longest_run": "PBE0 DFPT permittivity and Born charges with their ground state (8 atoms, 147 k-points): 23 min on 32 vCPUs (AMD EPYC)"}, {"method": "r²SCAN+rVV10 with independent particles and HSE06's gap", "program": "dft", "structure_from": "r²SCAN+rVV10", "calculation": "an absorption spectrum", "qualified_as": {"electronic permittivity": "a mean over directions", "refractive index": "at long wavelengths; a mean over directions", "birefringence": "at long wavelengths; in size"}, "values": {"electronic permittivity": 9.99, "refractive index": 3.16, "birefringence": 0.0171}, "vCPU_hours": 0.28, "longest_run": "r²SCAN+rVV10 single point with independent-particle optics (8 atoms, 147 k-points, 38 empty bands): 2.6 min on 4 vCPUs (Intel Xeon)"}, {"method": "r²SCAN0", "program": "dft", "structure_from": "r²SCAN0", "calculation": "the dielectric response", "qualified_as": {"refractive index": "of the electrons alone, at long wavelengths", "birefringence": "of the electrons alone, at long wavelengths; in size"}, "caution": "Some of these results are doubtful; see the notes after them.", "values": {"static permittivity": 11.5, "electronic permittivity": 8.96, "refractive index": 2.99, "birefringence": 0.0307}, "details": {"static permittivity": "a mean over directions, with 11.5 along a and 11.6 along c of the calculated I-42d cell", "electronic permittivity": "a mean over directions, with 8.89 along a and 9.08 along c of the calculated I-42d cell", "refractive index": "a mean over directions, with 2.98 along a and 3.01 along c of the calculated I-42d cell"}, "vCPU_hours": 13, "longest_run": "r²SCAN0 DFPT permittivity and Born charges with their ground state (8 atoms, 147 k-points): 10 min on 32 vCPUs (AMD EPYC)"}, {"method": "r²SCANh", "program": "dft", "structure_from": "r²SCANh", "calculation": "the dielectric response", "qualified_as": {"refractive index": "of the electrons alone, at long wavelengths", "birefringence": "of the electrons alone, at long wavelengths; in size"}, "caution": "Some of these results are doubtful; see the notes after them.", "values": {"static permittivity": 12.5, "electronic permittivity": 9.8, "refractive index": 3.13, "birefringence": 0.0375}, "details": {"static permittivity": "a mean over directions, with 12.4 along a and 12.6 along c of the calculated I-42d cell", "electronic permittivity": "a mean over directions, with 9.72 along a and 9.95 along c of the calculated I-42d cell", "refractive index": "a mean over directions, with 3.12 along a and 3.16 along c of the calculated I-42d cell"}, "vCPU_hours": 16, "longest_run": "r²SCAN DFPT permittivity and Born charges with their ground state (8 atoms, 432 k-points, 1,512-point non-uniform k-mesh for the field's response in a reduced basis): 23 min on 16 vCPUs (Intel Xeon)"}], "GW and the Bethe–Salpeter equation": [{"method": "r²SCAN+rVV10 with independent particles and G₀W₀'s gap", "program": "dft", "structure_from": "r²SCAN+rVV10", "calculation": "an absorption spectrum", "qualified_as": {"electronic permittivity": "a mean over directions", "refractive index": "at long wavelengths; a mean over directions", "birefringence": "at long wavelengths; in size"}, "notes": ["A shift to G₀W₀'s gap, with no excitons to draw the absorption back down, tends to make the index and its dispersion too low, most where the gap is wide."], "values": {"electronic permittivity": 10.1, "refractive index": 3.17, "birefringence": 0.0176}, "vCPU_hours": 6.4, "longest_run": "G₀W₀@r²SCAN quasiparticle energies with their ground state (8 atoms, 4 k-points, 1,973 bands, 260 eV screening cutoff): 66 min on 4 vCPUs (Intel Xeon)"}]}, "without_a_value": [{"methods": ["a repeat of the dielectric response, on r²SCAN+rVV10"], "why": "It ran, and gave no value of this that we count."}, {"methods": ["the dielectric response, on B3LYP"], "why": "It ran, and gave no value of this that we count. Its report says: This tool's values are printed only as calculated, and are too unsure to count as results. The response to a field didn't converge with the k-points of our usual mesh, nor with those of a finer one."}, {"methods": ["the dielectric response, on RPBE"], "why": "It ran, and gave no value of this that we count. Its report says: This tool's values are printed only as calculated, and are too unsure to count as results. In RPBE the least direct gap is only 0.23 eV, which is under the limit that we set for relying on the response to a field."}, {"methods": ["the dielectric response, on revPBE"], "why": "It ran, and gave no value of this that we count. Its report says: This tool's values are printed only as calculated, and are too unsure to count as results. In revPBE the least direct gap is only 0.24 eV, which is under the limit that we set for relying on the response to a field."}, {"methods": ["the dielectric response, on BLYP"], "why": "Our set-up doesn't run it: A permittivity needs an insulator, and this crystal has no gap, or almost none. That goes by its ground state in BLYP, and not by the real crystal."}, {"methods": ["the dielectric response, on PBE"], "why": "It ran, and gave no value of this that we count. Its report says: This tool's values are printed only as calculated, and are too unsure to count as results. In PBE the least direct gap is only 0.25 eV, which is under the limit that we set for relying on the response to a field."}], "notes_on_the_results": {"notes_on_several_methods": [{"methods": ["LDA", "PBEsol, on the structure from PBEsol", "PBE+D3", "r²SCAN+D3"], "note": "The k-mesh may be coarse for the vibrations. It wasn't refined further, since a small error in their forces would change the static permittivity by under 4%."}, {"methods": ["HSE06", "HSEsol", "PBE0", "r²SCAN0", "r²SCANh"], "note": "The field's k-mesh was a little too coarse. So the response is corrected by two thirds of the change that r²SCAN shows from that mesh to a converged one, since HSE06's electronic permittivity changed by about that share in our tests."}]}}